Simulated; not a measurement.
{"property": "formation energy and charge levels of a defect in a 2D semiconductor or insulator", "host": "monolayer TiS₃ (ZrSe₃ type)", "formula": "TiS3", "defect": "O on an inner site of S", "symbol": "O_S(inner)", "series": ["Atoms on an inner site of S, in monolayer TiS₃, with what is put in changing", "Monolayers with O on the site of an anion, with the host changing"], "method": "Plane-wave PAW DFT in our DFT code, on a free-standing monolayer that repeats only in its plane, with no symmetry and no vibrations. r²SCAN+rVV10 made 57 rough relaxations in a cell of 64 sites at one k-point, from different sites, remade bonds, random moves and net spins, and from the lowest neutral shapes among 120 relaxations in the learned potential PET-MAD and in another. r²SCAN+rVV10 relaxed the lowest few at each charge in the main cell of 192 sites at Γ, and HSE06, which has no dispersion here, relaxed the lowest few of those, and each charge's shape at the next. r²SCAN+rVV10 also tried HSE06's lowest. rev-vdW-DF2 relaxed only r²SCAN+rVV10's lowest, or failing that HSE06's. Each of these three functionals has its own lattice, which is held. Forces were brought under 0.025 eV/Å. The charges from −2 to +2 were tried. The screened hybrid is a single point on HSE06's structure. It is r²SCAN with a share of exact exchange that follows the sheet's calculated screening, from 8% at short range to 100% at long range. Spin–orbit coupling is only in the values that name it, which are single points with any moment along the normal. Each listed charge's lowest state in the main cell was tested by our DFT code's search for lower electronic states. A charged cell is corrected to a lone defect by our own form of the dielectric-slab correction (after Komsa and others, Phys. Rev. X 4, 031044), with r²SCAN+rVV10's static polarisabilities and the far atoms' potentials.", "lab_check_and_known_error": "This kind missed its lab check for levels, sites and ionisation energies, and passed it for the type of doping. The levels were measured by tunnelling in Mo and W dichalcogenides on substrates, while these sheets are free, and are themselves uncertain by 0.1 to 0.35 eV. With spin–orbit shifts added, HSE06's one-electron levels missed 21 measured depths by 0.30 eV on average (14% of the gap, against a mark of 10%), mostly by being shallower, and ordered 87% of clearly different pairs rightly. Its charge transition levels missed 12 by 0.29 eV (15%), the screened hybrid's by 0.27 (14%), and both ordered only 55% rightly. HSE06 had the measured type of doping in 24 of 26 cases, and the site, shape or spin in 10 of 14, some of them measured on thicker crystals, and two hosts' ionisation energies missed by 3% on average. Before doubtful measurements were set aside those were 25 of 29, 10 of 15 and, for three hosts, 6%. No formation energy was checked against a measurement. In r²SCAN+rVV10, and mostly in Mo and W dichalcogenides, a cell about twice as large moved formation energies and levels by 0.02 eV on average (under 1% of the mean energy or gap), though a shallow carrier's can move by 0.2. In that functional VASP repeated 49 formation energies to 0.02 eV on average (0.7% of their mean size), and 99 levels to under 0.01 eV (0.3% of the gap). In 59 cases from across this kind, a search with three times the starts found an HSE06 state that was over 0.1 eV lower (4% of a typical gap) at 10 of 195 charges, by up to 0.85 eV, though at none in a Mo or W dichalcogenide.", "definitions": "A defect counts as named while its guests stay near their sites and no other atom leaves its own by most of a bond. Other defects of the same atoms, such as swaps, weren't searched in full. Charge transition levels are thermodynamic, between the lowest shapes and spins found at each charge, and include the weakly screened energy of charging a sheet in vacuum. Of the band gaps, only the screened hybrid's and G₀W₀'s have that energy too, so a level just beyond another method's edge (a negative depth) can be inside a free sheet's gap. The screened hybrid's depths can be a few tenths of an eV too large, as its gap is mostly wider than G₀W₀'s and lacks spin–orbit coupling. A substrate or a dielectric would narrow the gap, and make donors and acceptors shallower. A carrier spreads over the cell if its mean weight on the outer half of the atoms is over 60% of that on all. A charge that is only such a carrier isn't counted, and a method that doesn't hold a charge has no value for its levels. A defect that is positive at mid-gap acts as a donor, and one that is negative as an acceptor, while a neutral one may still be a deep trap. There two charges are given where a level lies within 0.1 eV, and a neutral defect's spread carrier counts as given up. The screening length is 2π times the in-plane polarisability. One-electron levels are Kohn–Sham eigenvalues above that method's valence band, aligned by the far atoms with no charge correction. They're among the ten bands on either side of the last filled one, less those that spread over the cell. Without spin or spin–orbit coupling each holds two electrons. HSE06's solid reservoirs have r²SCAN+rVV10's cells, which are scaled to its own minimum unless they hold layers, chains or molecules. In a limit that is rich in one of the host's elements, the monolayer sets the other's, and no further compound is considered. A method in which the monolayer is unstable against its elements has no such limits. Heights count from the bent sheet, and nearest atoms are in Å from the defect's middle, with z along the normal. Moments are Hirshfeld's. A small v is a vacancy.", "notes": ["At the charge +2, r²SCAN+rVV10 didn't hold a further hole at the defect.", "At the charge +1, r²SCAN+rVV10 didn't hold a further hole at the defect.", "At the charge -1, r²SCAN+rVV10 didn't hold a further electron at the defect.", "At the charge -2, r²SCAN+rVV10 didn't hold a further electron at the defect."], "host_values": {"lattice_constants_Å": {"HSE06": [3.395, 5.007], "r²SCAN+rVV10": [3.401, 5.007], "rev-vdW-DF2": [3.396, 4.993]}, "bonds_in_HSE06_Å": {"S–S": [2.03], "Ti–S": [2.44, 2.47, 2.66]}, "band_gap_eV": {"HSE06": 1.09, "screened hybrid": 1.51, "r²SCAN+rVV10": 0.52, "rev-vdW-DF2": 0.3, "r²SCAN+rVV10 with spin–orbit coupling": 0.52, "G₀W₀ from r²SCAN, on HSE06's structure": 1.37}, "valence_band_from_the_vacuum_eV": {"HSE06": -5.76, "screened hybrid": -6.03, "r²SCAN+rVV10": -5.59, "rev-vdW-DF2": -5.58, "r²SCAN+rVV10 with spin–orbit coupling": -5.59}, "static_screening_length_in_r²SCAN+rVV10_Å": 69.6, "formation_energy_eV_per_formula_unit": {"HSE06": -4.48, "r²SCAN+rVV10": -4.47, "rev-vdW-DF2": -4.16}}, "formation_energy_when_neutral_eV": {"from O₂ gas and α-S": {"HSE06": -1.42, "r²SCAN+rVV10": -1.57, "rev-vdW-DF2": -1.5}, "on the two limits": "They are lower bounds, since a guest's own compounds with the host's elements may form first, which can raise them by several eV.", "Ti-rich, with O from O₂ gas": {"HSE06": -2.92, "r²SCAN+rVV10": -3.06, "rev-vdW-DF2": -2.89}, "S-rich, with O from O₂ gas": {"HSE06": -1.42, "r²SCAN+rVV10": -1.57, "rev-vdW-DF2": -1.5}}, "charge_with_the_Fermi_level_at_mid_gap": {"HSE06": "0", "screened hybrid": "0", "r²SCAN+rVV10": "0", "rev-vdW-DF2": "0"}, "charges_stable_within_the_gap": {"HSE06": [0], "screened hybrid": [0]}, "charge_transition_levels": [], "agreement_of_the_methods": "HSE06, r²SCAN+rVV10 and rev-vdW-DF2 agree on the sign of the formation energy from the elements, and span 0.15 eV, or 10% of the largest. HSE06, screened hybrid, r²SCAN+rVV10 and rev-vdW-DF2 agree on its charge at mid-gap.", "states": [{"charge": 0, "method": "HSE06", "net_spin_μB": 0, "structure": "One O lies 0.59 Å inwards from a site of S, with 2 Ti at 1.87 Å. From it, that site's other neighbours are 2 Ti at 3.09 Å.", "Bader_charges_e": ["O -1.17"], "one_electron_levels_in_the_gap_eV": {"HSE06": [], "r²SCAN+rVV10 with spin–orbit coupling": []}, "nearest_atoms": ["O 0.00 0.00 -0.16", "Ti 1.53 0.00 -1.24", "Ti -1.53 0.00 -1.24", "Ti 0.00 -2.71 1.31", "Ti 0.00 2.72 1.31", "S 0.00 -1.01 -2.91", "S 0.00 1.01 -2.91", "S 1.66 -2.56 -0.42", "S -1.66 -2.56 -0.42", "S 1.66 2.56 -0.42", "S -1.66 2.56 -0.42", "S 1.63 1.51 2.72", "S -1.63 -1.51 2.72", "S -1.63 1.51 2.72", "S 1.63 -1.51 2.72", "S 3.34 0.00 0.43", "S -3.34 0.00 0.43"]}], "run_times": ["r²SCAN+rVV10 single point in our DFT code (64 atoms): 19 s on 4 vCPUs (AMD EPYC).", "r²SCAN+rVV10 rough relaxations of the search, up to eight in turn, in our DFT code, 15 runs (64 atoms): 39 to 1,339 s each on 4 vCPUs (AMD EPYC, Intel Xeon).", "relaxations with a learned potential, and not DFT (64 atoms): 9 s on one shared H100.", "relaxations with the learned potential PET-MAD, and not DFT (64 atoms): 117 s on 16 vCPUs (Intel Xeon).", "r²SCAN+rVV10 single point in our DFT code, 3 runs (192 atoms): 86 to 180 s each on 16 vCPUs (AMD EPYC, AMD EPYC 9R45, Intel Xeon).", "r²SCAN+rVV10 relaxation in our DFT code, 6 runs (192 atoms): 154 to 570 s each on 16 vCPUs (AMD EPYC, Intel Xeon).", "HSE06 single point in our DFT code (192 atoms): 16 s on one H200.", "HSE06 relaxation in our DFT code (192 atoms): 16 s on one H200.", "HSE06 search for a lower electronic state in our DFT code, in which at least one calculation stopped for want of memory (192 atoms): 2,858 s on 16 vCPUs (Intel Xeon).", "HSE06 search for a lower electronic state in our DFT code (192 atoms): 3,336 s on 60 vCPUs (Intel Xeon).", "r²SCAN+rVV10 search for a lower electronic state in our DFT code, in which at least one calculation stopped for want of memory (192 atoms): 443 s on 16 vCPUs (AMD EPYC).", "r²SCAN+rVV10 search for a lower electronic state in our DFT code (192 atoms): 569 s on 60 vCPUs (Intel Xeon).", "screened hybrid single point in our DFT code (192 atoms): 53 s on one H100.", "screened hybrid single point with a search for a lower electronic state in our DFT code (192 atoms): 79 s on one H100.", "rev-vdW-DF2 single point in our DFT code (192 atoms): 164 s on 16 vCPUs (AMD EPYC 9755).", "rev-vdW-DF2 relaxation with a search for a lower electronic state in our DFT code (192 atoms): 109 s on 16 vCPUs (AMD EPYC).", "r²SCAN+rVV10 spin–orbit single point in our DFT code (192 atoms): 19 s on one H100.", "r²SCAN+rVV10 spin–orbit single point with a search for a lower electronic state in our DFT code (192 atoms): 38 s on one H100."]}